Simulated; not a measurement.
{"formula": "GeO2", "space_group": "P4_12_12", "property": "point defect", "of": {"defect": "As on Ge's site"}, "method": {"name": "HSE06 supercell at one k-point, with the atoms held where r²SCAN left them after a search in PBEsol, and corrected for its size", "program": "VASP 6.6.1, with our DFT code for the band gap and the permittivities, and pydefect 0.10.1 for the correction"}, "notes": ["Charges from +1 to −1 were calculated, in a supercell of 48 atoms whose images lie 10.0 Å apart. There, at one mean-value k-point, away from Γ, VASP relaxed eleven defect structures with PBEsol, and then, with r²SCAN, the best at each charge that the defect held. A relaxation stops, often at its first step in the second functional, once it is predicted to gain under 4 meV more in the first or 8 meV in the second, and that gain is counted. One that runs out of steps may have up to 50 meV left. The size correction (after Kumagai and Oba) uses a static permittivity of 4.7 to 5.7 by axis.", "Only the nearest neighbours are listed, so longer bonds may be left out.", "The remaining notes are on the crystal's structure and ground state.", "The gap in r²SCAN is typically 20 to 30% too narrow, by our tests."], "caution": "Some of these results are doubtful; see the notes after them.", "values": {"host_band_gap_eV": 5.45, "stable_charges": [1, -1], "transition_levels": [{"charges": "+1/-1", "above_valence_band_eV": 4.09, "below_conduction_band_eV": 1.36}]}, "structure": {"cell": {"a": 4.98, "c": 7.11}, "sites": [["Ge", "4a", 0.1742, 0.1742, 0], ["O", "8b", 0.1671, 0.7742, 0.4573]], "relaxed_in": "r²SCAN", "starting_structure": "a calculated one from the Materials Project"}, "ground_state": {"method": "r²SCAN", "program": "our DFT code", "energy_above_hull_meV_per_atom": 72, "magnetic_order": "none"}, "notes_on_the_results": {"notes": ["VASP then ran HSE06 on three of the defect's structures and on the perfect cell, with the atoms held. Those are the states that were stable in r²SCAN or might become so, and the hybrid hasn't tested any other charge. The valence-band top is the perfect cell's highest level, moved by r²SCAN's step from its k-point to the true top, and the gap of 5.4 eV is HSE06's by our DFT code.", "As the Fermi level rises through the gap, the defect's charge goes from +1 to −1. (+1/−1) lies 4.09 eV above the valence-band top and 1.36 eV below the conduction-band bottom. It takes more than one electron at once (negative U), and there the charge 0 lies 0.44 eV higher.", "Counting from the valence-band top, the study from r²SCAN's energies, in the same gap, has (+1/−1) at 3.97 eV.", "At a charge of +1, it has 4 O at 1.70 Å, where Ge had 4 O at 1.75 Å. At a charge of −1, it has 3 O at 1.74 to 1.82 Å, where Ge had 4 O at 1.75 Å (of which 1 O is now 2.84 Å away), and lies 0.3 Å off the site, and one O atom has moved 1.2 Å away from the defect's site.", "HSE06 often makes so wide a gap too narrow, by a few tenths of an eV or, in the widest, by over 2 eV, so levels may lie further from one edge or both than is given, and one just inside the true gap may be missed.", "The remaining notes are on the crystal's structure and ground state.", "The crystal lies 72 meV per atom above another structure of this formula, one from the Materials Project in space group P4_2/mnm."], "on_the_method": {"known_error": "Twenty donors' levels were 0.13 eV from measured ones on average, but the eight deeper than 0.1 eV were 0.3 off and the worst 1.2."}}, "run_times": {"this_property": ["Our DFT code, r²SCAN single point (12 atoms, 64 k-points): 4 s on 4 vCPUs (AMD EPYC 9R45).", "Our DFT code, HSE06 single point (12 atoms, 32 k-points): 11 s on 16 vCPUs (AMD EPYC).", "Our DFT code, r²SCAN single point with band energies (12 atoms, 108 k-points, bands at 4 k-points): 6 s on 4 vCPUs (Intel Xeon 6975P-C).", "Our DFT code, r²SCAN DFPT Γ-point phonons, permittivity and Born charges with their ground state (12 atoms, 64 k-points, further k-points of its own for the field's response): 24 s on 16 vCPUs (AMD EPYC).", "pydefect, finite-size charge corrections, 12 runs: 2 to 3 s each on 4 vCPUs, summing to 27 s.", "Its runs, timed or not, include those on the perfect crystal, and the semilocal search for the defect's structures."]}}